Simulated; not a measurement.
{"formula": "CaY2VO6", "space_group": "P1", "property": "Bader charges", "method": {"name": "r²SCAN+U (U = 1 eV on V), with Bader's analysis of the density", "program": "our DFT code", "known_error": "In our tests on over 100 crystals, our DFT code's and VASP's mean charges of an element differed by 0.01 e in the median, and by about 0.3 e at most, in perchlorates, where our DFT code's match a calculation with all the electrons."}, "notes": ["Sites are numbered by element in the order of the structure's list, and are given only where an element's atoms differ by 0.05 e or more.", "A Bader charge is not an oxidation state: in a salt it's usually smaller, and in an alloy it also counts how the atoms share the space.", "Our own script averages the atoms' charges, and gives any maximum of the density on a bond between two like atoms of a non-metal or metalloid to those atoms.", "The remaining notes are on the crystal's structure and ground state.", "r²SCAN+U can choose the wrong magnetic order, or give one to a crystal that really has none.", "A U can give moments to a compound with one d electron that really has none, as it does the metal SrVO₃, and VO₂, whose ions really pair."], "caution": "The crystal's structure or ground state is in some doubt; see the notes after the results.", "values": {"mean_charges_e": {"Ca": 1.55, "Y": 2.22, "V": 2.22, "O": -1.37}, "charges_of_unlike_sites_e": {"O1": -1.36, "O2": -1.38, "O3": -1.39, "O4": -1.38, "O5": -1.39, "O6": -1.31}, "mean_basin_volumes_Å3": {"Ca": 11.3, "Y": 12.9, "V": 7.1, "O": 14.3}}, "structure": {"cell": {"a": 5.537, "b": 5.591, "c": 5.771, "alpha": 91.2, "beta": 117.74, "gamma": 119.62}, "sites": [["Ca", "1a", 0, 0, 0], ["Y", "1a", 0.5514, 0.273, 0.8287], ["Y", "1a", 0.5636, 0.7853, 0.3396], ["V", "1a", 0.976, 0.4855, 0.4646], ["O", "1a", 0.0673, 0.3938, 0.1976], ["O", "1a", 0.0703, 0.2265, 0.6615], ["O", "1a", 0.442, 0.8372, 0.6651], ["O", "1a", 0.5185, 0.1246, 0.1876], ["O", "1a", 0.8072, 0.675, 0.192], ["O", "1a", 0.8353, 0.5899, 0.6559]], "relaxed_in": "r²SCAN+U (U = 1 eV on V)", "starting_structure": "a calculated one from the Alexandria database"}, "ground_state": {"method": "r²SCAN+U", "program": "our DFT code", "energy_above_hull_meV_per_atom": 104, "magnetic_order": "ferromagnetic", "kind_of_order_is_decided_in_this_method": false}, "notes_on_the_results": {"notes": ["The remaining notes are on the crystal's structure and ground state.", "The magnetic order is undecided, since the lowest states are too close to rank with confidence.", "The gap depends on the order: in r²SCAN+U and on the same k-points, another state, with opposed spins and no net moment, has a gap that is 0.09 eV wider."]}, "run_times": {"this_property": ["Our DFT code, r²SCAN+U single point with Bader charges (10 atoms, 392 k-points, spin-polarised): 61 s on 16 vCPUs (AMD EPYC)."]}}